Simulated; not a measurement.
{"formula": "Ba2Cu3O6", "space_group": "Fmmm", "property": "magnetic ground state among collinear orders", "method": {"name": "r²SCAN", "program": "dft", "known_error": "On oxides and halides that come out as metals without a U in our tests, it told rightly whether a magnet has a net moment or is an antiferromagnet in 25 of 44, and gave moments to 32 of 38 that have no magnetic order. Its competing phases and elements may have used any of our builds. Put on one zero, their energies agreed within 0.13 meV per atom in nine of ten, but about one magnetic run in fifty ended in another state."}, "notes": ["The moments are spins alone, and a site's is that within a sphere whose radius is about 0.4 of its atom's shortest bond.", "A label such as Cu2 counts that element's sites, in the structure's order.", "The polarisation is averaged over about 0.1 eV.", "Without a U, r²SCAN can turn an insulating oxide or halide with moments into a metal.", "r²SCAN can give a metal moments that are too large, or that the real one lacks, and can choose the wrong order."], "caution": "Some of these results are doubtful; see the notes after them.", "structure": {"cell": {"a": 8.234, "b": 11.226, "c": 14.542}, "sites": [["Ba", "8f", 0.25, 0.25, 0.25], ["Ba", "8h", 0, 0.2332, 0], ["Cu", "8g", 0.3056, 0, 0], ["Cu", "16n", 0.1519, 0, 0.1484], ["O", "16m", 0, 0.1157, 0.1844], ["O", "32p", 0.2149, 0.1124, 0.4099]], "relaxed_in": "r²SCAN", "starting_structure": "a calculated one from the Materials Project"}, "values": {"magnetic_order": "ferromagnetic", "kind_of_order_is_decided_in_this_method": true, "net_moment_μB_per_formula_unit": 1.0, "magnetisation_T": 0.069, "site_moments_μB": {"Cu2": 0.3, "O1": 0.09, "O2": 0.04}, "spin_polarisation_at_fermi_level_percent": 100, "whole_band_gap_of_the_insulating_spin_eV": 1.28, "list_of_orders": [{"order": "parallel spins", "energy_meV_per_magnetic_atom": 0}, {"order": "spins opposed in none of the Cu2–Cu2 pairs at 2.50 Å, none at 3.37 Å, none at 4.32 Å and all at 5.84 Å", "energy_meV_per_magnetic_atom": 7.0}, {"order": "spins opposed in all of the Cu2–Cu2 pairs at 2.50 Å, half at 3.37 Å, none at 4.32 Å and half at 5.84 Å", "energy_meV_per_magnetic_atom": 8.9}, {"order": "spins opposed in none of the Cu2–Cu2 pairs at 2.50 Å, none at 3.37 Å, all at 4.32 Å and none at 5.84 Å", "energy_meV_per_magnetic_atom": 10.0}]}, "ground_state": {"method": "r²SCAN", "program": "dft", "energy_above_hull_meV_per_atom": 67}, "notes_on_the_results": {"notes": ["By their coarse meshes of k-points, the list's energies can be several meV off.", "The crystal lies 67 meV per atom above another structure of this formula, one from the Materials Project in space group P2/m.", "This is the lowest state found from 11 collinear starts. The list's distances and energies, per magnetic atom, are from rougher runs with fewer k-points, on the structure relaxed from parallel spins. With the full k-points, and relaxed only where that promised a gain, the best other state lies 6.9 meV per magnetic atom higher. The list leaves out further states, from +11.1 up. The atoms that count as magnetic here are 2/3 of the Cu.", "The ground state's Fermi level lies about 0.2 eV above a gap of about 0.9 eV, with 2 electrons between them for every 22 atoms. It is a half-metal, with its gap in the minority spin."]}}